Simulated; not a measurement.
{"formula": "Hf2MnGa3", "space_group": "P6_3/mmc", "property": "electric field gradients and quadrupole couplings", "method": {"name": "r²SCAN", "program": "dft", "known_error": "In our tests on 74 crystals, none a known magnet or with a U, 83 quadrupole couplings lay typically 10% from the measured ones, but small ones can be far off, and in four salts with nearly degenerate d orbitals Fe's Mössbauer splittings were mostly 1.6 to 3 times too large."}, "notes": ["The gradients are for atoms at rest. Vzz is the tensor's principal value of largest size. A coupling is the size of eQVzz/h, for the isotope's tabulated quadrupole moment Q (Stone, IAEA, INDC(NDS)-0833, 2021).", "Spin–orbit coupling is left out, which can move the gradients at and beside Hf. In our tests it moved some heavy elements' by next to nothing, and Bi's in Bi₂Se₃ by over half.", "The gradients are those of the magnetic state, whose order, uneven filling of the orbitals or slight distortion can give a site a gradient or an asymmetry that the structure's symmetry forbids. Where it makes a site's atoms differ, the largest is given. An NQR line leaves out the hyperfine field of that order, which would split it.", "The remaining notes are on the crystal's structure and ground state.", "r²SCAN can give a metal moments that are too large, or that the real one lacks, and can choose the wrong order."], "caution": "Some of these results are doubtful; see the notes after them.", "structure": {"cell": {"a": 5.227, "c": 8.356}, "sites": [["Hf", "4f", "1/3", "2/3", 0.0595], ["Mn", "2a", 0, 0, 0], ["Ga", "6h", 0.8302, 0.6604, 0.25]], "relaxed_in": "r²SCAN", "starting_structure": "a calculated one from the Alexandria database"}, "values": {"sites": {"Hf": {"Vzz_1e21_V_per_m2": 2.4, "asymmetry": 0.46, "isotope": "177Hf", "quadrupole_coupling_size_MHz": 195, "highest_NQR_line_MHz": 41.0}, "Mn": {"Vzz_1e21_V_per_m2": 0.89, "asymmetry": 0.74, "isotope": "55Mn", "quadrupole_coupling_size_MHz": 7.14, "highest_NQR_line_MHz": 1.97}, "Ga": {"Vzz_1e21_V_per_m2": -6.61, "asymmetry": 0.38, "Vzz_axis": "along c", "isotope": "69Ga", "quadrupole_coupling_size_MHz": 27.3, "highest_NQR_line_MHz": 14.0}}}, "ground_state": {"method": "r²SCAN", "program": "dft", "energy_above_hull_meV_per_atom": 20, "magnetic_order": "antiferromagnetic"}, "notes_on_the_results": {"notes": ["By Löwdin's projections, Ga's p orbital along the axis of Vzz holds 0.99 electrons, and the two across it 0.76 each on average. These counts move charge from anions to cations, so they compare only between sites with like neighbours, and to about 0.03 electron. In our tests such counts followed large changes of a gradient, but not always those of about 10%.", "At Hf and Mn, a coarser mesh of k-points may change the gradient by up to a quarter, or by 0.04 × 10²¹ V/m² where it is small.", "The remaining notes are on the crystal's structure and ground state.", "A non-collinear magnetic order, of which none was calculated, is likely to be lower.", "In its magnetic order, a distortion shifts atoms by up to 0.02 Å, which is averaged out in the structure that is given."]}, "run_times": {"this_property": ["r²SCAN single point with electric field gradients, 2 runs (24 atoms, spin-polarised): 83 s (224 k-points) and 2.1 min (504 k-points) on 16 vCPUs (AMD EPYC).", "r²SCAN single point (24 atoms, 224 k-points, spin-polarised): 91 s on 16 vCPUs (AMD EPYC).", "Together these used 80 vCPU-minutes."]}}